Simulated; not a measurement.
{"formula": "SrZrO3", "space_group": "Cmcm", "property": "elastic stiffness", "method": {"name": "r²SCAN, from the stresses under small strains with the atoms relaxed, at 0 K", "program": "dft", "known_error": "In our tests of r²SCAN on semiconductors and insulators without moments, the bulk modulus was typically 6% from the measured one (167 crystals), and the shear modulus 4%, mostly too high (57)."}, "notes": ["The remaining notes are on the crystal's structure and ground state.", "A real form can lie above another if it is made at high pressure or temperature. DFT can also misrank two forms, as r²SCAN puts rutile above anatase, and hcp Co above bcc.", "The gap in r²SCAN is typically 20 to 30% too narrow, by our tests."], "caution": "Some of these results are doubtful; see the notes after them.", "structure": {"cell": {"a": 8.176, "b": 8.267, "c": 8.24}, "sites": [["Sr", "4c", 0, 0.0062, 0.25], ["Sr", "4c", 0, 0.5115, 0.25], ["Zr", "8d", 0.25, 0.25, 0], ["O", "8e", 0.2091, 0, 0], ["O", "8f", 0, 0.2879, 0.0446], ["O", "8g", 0.2033, 0.7453, 0.25]], "relaxed_in": "r²SCAN", "starting_structure": "a calculated one from the Materials Project"}, "values": {"bulk_modulus_GPa": null, "shear_modulus_GPa": null, "young_modulus_GPa": null, "poisson_ratio": null, "elastically_stable": null, "elastic_constants_GPa": null, "density_g_per_cm3": 5.41}, "measured": ["Measured on SrZrO3 (Pnma): density 5.48 g/cm³.", "Measured on SrZrO3 (Pnma): density 5.45 g/cm³."], "ground_state": {"method": "r²SCAN", "program": "dft", "energy_above_hull_meV_per_atom": 7, "magnetic_order": "none"}, "notes_on_the_results": {"notes": ["A strain of about 1% moves atoms by up to 0.37 Å, and that cell ends about 6 meV per atom below the relaxed crystal. So the crystal is unstable, or only a small barrier keeps it from a lower structure, and there are no reliable elastic constants. Atoms of the site O3, counting that element's sites in the structure's order, move furthest, one of them roughly along [120], under the strain ε₃ = −1%, ε₆ = +1.5% (x along a and y in the plane of a and b).", "A linear fit to the stresses all the same gives, in GPa, C₁₁ = 288, C₁₂ = 85.3, C₁₃ = 85.5, C₂₂ = 280, C₂₃ = 117, C₃₃ = 283, C₄₄ = 93.7, C₅₅ = 87.4, C₆₆ = 36.6 (atoms relaxed under strains of about 1%, x along a and y in the plane of a and b). Hill's mean of those gives a bulk modulus of 158 GPa and a shear modulus of 75.7 GPa. These numbers may be far off, and don't count as results.", "That fit includes the lower structure's stress, so its numbers aren't this crystal's.", "The remaining notes are on the crystal's structure and ground state.", "The crystal lies 7 meV per atom above another structure of this formula, a measured one (COD 1528398) in space group Pnma."]}, "run_times": {"this_property": ["r²SCAN relaxation in a fixed cell for the elastic constants, 6 runs (20 atoms, 72 k-points): from 36 s (4 steps) to 82 s (9 steps) on 16 vCPUs (AMD EPYC), summing to 5.3 min."]}}